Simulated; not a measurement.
{"material": "amorphous SiO₂/largely crystalline HfO₂ with an oxide layer of 75% Ti and 25% Mg", "family": "dipole layers between amorphous silica and largely crystalline hafnia", "design": {"dopant": "Mg", "codopant": "Ti", "share": 75}, "added_cations_1e14_per_cm2": {"Mg": 1.81, "Ti": 5.44}, "method": "Learned potentials made this structure. NEP89 quenched the two films, and PET-MAD relaxed them, and then, with every mass set to 25 u, melted the middle of the stack at 5000 K, held it at 3200 K for 4.5 ps, cooled it to 1400 K in 9 ps and then to 100 K, and relaxed it. r²SCAN at 500 eV (PAW, Γ point, dipole correction) then relaxed it for up to 12 steps, towards 0.12 eV/Å. Atoms tagged 0 stayed where the potentials put them, and those tagged 2 moved as one body. The undoped stacks' and crystalline oxides' values were calculated beforehand in the DFT code, with the same PAW files. A threshold shift is the vacuum step of a blank, which is the same stack with a layer of HfO₂, less this stack's.", "check_against_measurements": "This method missed its check: for six elements, differences between mean shifts were 0.32 V off, where 0.25 was allowed and predicting no change gives 0.44. That supports a large change's direction, and not its size. The other quantities are unchecked. Measured with Ti alone, in other stacks: about +0.25 V for 1 nm of its oxide (Maeng et al., Applied Physics Letters 96, 082905, 2010).", "limits": "There is no silicon channel, gate metal or fixed charge, and the layer was put at the interface by hand. The potentials have no explicit long-range electrostatics. PET-MAD's energies favour large dipoles more than r²SCAN's do, so it probably exaggerates differences between layers. The slab's free faces can set its gap. The melt's height is fixed by an assumed volume for each oxide, which the added thickness mostly repeats.", "note": "This is one small glass. Its step scatters from glass to glass by 0.6 to 1.2 V, depending on the layer, so only the mean of many is a prediction. A state's shares are as the DFT code divides it among the atoms, and another division would give other shares.", "zero_of_the_shifts": "The blank only adds HfO₂ to HfO₂, which should shift nothing, yet its vacuum step lies 0.26 ± 0.05 V from that of the stack with no layer, for an unknown cause. So the zero of these shifts is unsure by about that much, and those from the blank were mostly more negative than the measured ones. This layer's mean shift is negative from the blank and positive from the stack with no layer, so the calculation doesn't show which way it moves a threshold.", "threshold_shift_of_all_cells_V": {"mean": -0.209, "standard_error": 0.064, "cells": 125, "mean_from_the_stack_with_no_layer": 0.057}, "r2SCAN": {"vacuum_step_hafnia_less_silica_eV": -1.591, "slab_gap_eV": 3.351, "highest_filled_state_shares": {"O": 0.95, "Si": 0.01, "Hf": 0.02, "Mg": 0.0, "Ti": 0.02}, "lowest_empty_state_shares": {"O": 0.21, "Si": 0.01, "Hf": 0.0, "Mg": 0.0, "Ti": 0.77}, "threshold_shift_V": 0.176, "largest_force_left_eV_per_angstrom": 0.065, "dopants": {"Mg": {"effective_coordination_number": 4.29, "oxygen_bond_angstrom": 2.048, "share_of_its_oxygens_on_Si": 0.0, "share_of_its_oxygens_on_Hf": 0.88}, "Ti": {"effective_coordination_number": 4.12, "oxygen_bond_angstrom": 1.862, "share_of_its_oxygens_on_Si": 0.45, "share_of_its_oxygens_on_Hf": 0.35}}, "Si_O_Si_bridges": 43, "oxygens_on_one_Si": 10, "O_O_bonds": 0}, "structure_from_the_learned_potentials": {"cell_angstrom": [10.5, 10.5, 29.0], "elements": "O O O O O Si Si O Si Si Si O Si Si O O O Si O Si Si O O Si Si Si O O O O O Si O O O O O O O O Si O O O Si O O O O O O O O Si O O O Si Si O Si Si Si O Si O Si O O O O O Hf O O O Hf O Hf O O O O O O O Hf O O O Hf Hf O O O O Hf O O O O O O Hf Hf O Hf O Hf O O Hf O O Hf Hf O O Hf O Hf O Hf O Hf O Hf O O Hf O Hf O O Hf O O O O O O O Hf Hf O Mg Mg Ti Ti O O O O Ti O Ti O Ti O O O Ti O O O O", "tags": "1010110000001111001011010011000100110011101000010101110010110100101101102112222212121122122122212121111111122221112221122112111222121212212112111111111111111111111111", "positions_angstrom": [[9.29, 7.357, 10.339], [6.463, 9.793, 5.408], [8.415, 5.927, 12.448], [7.145, 3.904, 5.788], [4.473, 7.728, 14.114], [9.303, 0.784, 9.16], [5.062, 9.721, 6.246], [4.737, 3.018, 6.332], [2.286, 0.317, 6.325], [1.471, 7.931, 7.594], [6.609, 5.971, 8.681], [3.157, 4.156, 8.062], [0.36, 8.709, 13.431], [8.505, 6.024, 10.85], [1.127, 8.113, 9.206], [2.529, 3.444, 12.563], [5.326, 6.929, 8.306], [5.747, 4.28, 6.523], [9.72, 7.684, 13.96], [3.699, 2.698, 7.521], [10.452, 8.5, 10.286], [4.668, 2.118, 11.388], [3.79, 0.089, 5.689], [1.998, 4.929, 12.238], [8.681, 3.822, 6.356], [6.807, 9.943, 8.675], [9.814, 9.941, 9.876], [5.116, 10.038, 11.91], [4.597, 8.189, 6.136], [6.177, 4.528, 8.074], [0.676, 4.201, 8.7], [3.705, 1.725, 10.105], [8.748, 3.639, 7.976], [8.982, 10.395, 5.468], [8.661, 4.343, 14.589], [6.987, 5.962, 10.236], [1.889, 9.407, 7.037], [8.011, 6.479, 7.96], [9.758, 2.164, 9.881], [7.64, 0.771, 9.149], [2.128, 4.103, 9.36], [4.516, 2.015, 8.74], [1.119, 10.087, 16.746], [9.978, 0.842, 7.684], [9.97, 1.032, 6.069], [5.452, 10.163, 7.785], [8.366, 7.775, 5.645], [2.372, 2.63, 10.012], [2.732, 6.909, 7.342], [0.491, 8.656, 11.8], [0.962, 0.732, 5.461], [2.986, 6.011, 12.924], [3.209, 0.179, 10.306], [3.09, 7.578, 13.28], [9.45, 2.54, 5.709], [2.49, 1.681, 7.199], [6.337, 7.698, 12.344], [7.912, 9.303, 5.986], [6.46, 9.129, 11.612], [6.546, 9.01, 9.982], [9.066, 6.73, 6.7], [5.909, 6.984, 13.792], [4.341, 6.862, 6.996], [4.889, 5.607, 6.092], [3.495, 9.996, 11.754], [9.337, 5.275, 6.018], [9.737, 3.662, 9.242], [7.46, 10.284, 12.154], [0.046, 7.358, 7.03], [2.153, 5.145, 10.608], [9.268, 4.691, 10.364], [7.828, 9.237, 7.62], [9.608, 9.445, 22.052], [1.245, 7.346, 18.349], [0.715, 2.192, 16.391], [0.22, 0.695, 21.773], [6.939, 7.694, 23.144], [5.788, 2.444, 23.583], [4.348, 2.443, 22.063], [2.98, 9.436, 23.525], [9.359, 9.449, 19.931], [0.536, 5.945, 23.589], [9.611, 6.274, 16.043], [5.788, 5.948, 23.583], [9.044, 4.161, 17.908], [9.553, 0.75, 18.009], [6.94, 4.195, 23.149], [2.978, 5.939, 23.537], [4.269, 7.957, 18.019], [0.221, 4.193, 21.776], [9.605, 2.445, 22.055], [2.884, 7.862, 19.413], [2.943, 0.693, 21.578], [5.468, 4.193, 21.767], [2.979, 2.435, 23.542], [4.173, 2.407, 19.911], [9.606, 5.945, 22.052], [3.652, 3.431, 17.598], [0.536, 2.442, 23.592], [6.846, 2.4, 19.621], [6.588, 0.717, 17.79], [3.488, 2.951, 14.907], [9.332, 5.917, 19.85], [10.138, 0.504, 15.67], [10.254, 5.918, 17.969], [4.13, 9.523, 19.968], [0.129, 9.286, 18.208], [5.47, 7.691, 21.757], [4.351, 5.941, 22.062], [2.946, 7.681, 21.577], [8.227, 2.448, 23.521], [7.893, 7.77, 19.505], [7.064, 7.352, 14.849], [1.64, 9.596, 19.504], [1.688, 7.69, 23.162], [1.686, 4.19, 23.168], [8.196, 4.195, 21.564], [6.713, 6.129, 19.772], [5.41, 6.25, 18.076], [8.196, 0.699, 21.564], [6.937, 0.695, 23.146], [9.331, 2.497, 19.95], [2.931, 0.658, 19.488], [8.227, 9.445, 23.513], [2.857, 3.97, 19.311], [1.131, 4.504, 18.414], [7.957, 0.658, 19.372], [2.943, 4.182, 21.584], [0.537, 9.442, 23.59], [4.353, 9.441, 22.055], [6.919, 7.466, 17.508], [1.688, 0.691, 23.164], [3.919, 0.802, 17.73], [0.224, 7.695, 21.768], [7.762, 4.256, 19.514], [5.788, 9.445, 23.576], [8.228, 5.948, 23.516], [1.617, 2.185, 19.271], [8.198, 7.692, 21.561], [6.828, 9.423, 19.553], [6.106, 3.224, 15.896], [5.466, 0.695, 21.761], [10.434, 2.66, 18.208], [5.49, 2.381, 18.032], [4.549, 5.656, 16.365], [5.364, 9.652, 18.193], [2.677, 2.022, 16.506], [9.558, 5.774, 13.844], [3.64, 2.147, 13.222], [3.766, 5.874, 19.627], [3.167, 8.438, 11.884], [9.268, 7.742, 18.01], [5.615, 5.347, 13.874], [4.812, 4.346, 15.248], [7.534, 2.579, 12.698], [6.356, 1.345, 12.274], [2.91, 0.497, 12.91], [7.575, 2.936, 14.566], [0.54, 5.2, 12.923], [8.991, 9.371, 16.169], [8.516, 1.66, 15.257], [8.361, 7.707, 16.114], [6.132, 4.318, 18.246], [5.417, 1.62, 13.766], [0.122, 10.213, 13.939], [1.786, 8.134, 14.034]]}, "structure_after_r2SCAN": {"cell_angstrom": [10.5, 10.5, 29.0], "elements": "O O O O O Si Si O Si Si Si O Si Si O O O Si O Si Si O O Si Si Si O O O O O Si O O O O O O O O Si O O O Si O O O O O O O O Si O O O Si Si O Si Si Si O Si O Si O O O O O Hf O O O Hf O Hf O O O O O O O Hf O O O Hf Hf O O O O Hf O O O O O O Hf Hf O Hf O Hf O O Hf O O Hf Hf O O Hf O Hf O Hf O Hf O Hf O O Hf O Hf O O Hf O O O O O O O Hf Hf O Mg Mg Ti Ti O O O O Ti O Ti O Ti O O O Ti O O O O", "tags": "1010110000001111001011010011000100110011101000010101110010110100101101102112222212121122122122212121111111122221112221122112111222121212212112111111111111111111111111", "positions_angstrom": [[9.317, 7.414, 10.264], [6.463, 9.793, 5.408], [8.576, 6.096, 12.421], [7.145, 3.904, 5.788], [4.638, 7.857, 14.152], [9.322, 0.796, 9.165], [5.062, 9.721, 6.246], [4.737, 3.018, 6.332], [2.286, 0.317, 6.325], [1.471, 7.931, 7.594], [6.609, 5.971, 8.681], [3.157, 4.156, 8.062], [0.52, 8.821, 13.38], [8.549, 6.09, 10.82], [1.165, 8.128, 9.196], [2.805, 3.679, 12.543], [5.326, 6.929, 8.306], [5.747, 4.28, 6.523], [9.781, 7.931, 13.953], [3.699, 2.698, 7.521], [10.503, 8.526, 10.269], [4.901, 2.337, 11.316], [3.79, 0.089, 5.689], [2.184, 5.127, 12.18], [8.681, 3.822, 6.356], [6.807, 9.943, 8.675], [9.871, 9.974, 9.889], [5.351, 10.274, 12.024], [4.597, 8.189, 6.136], [6.177, 4.528, 8.074], [0.676, 4.201, 8.7], [3.803, 1.88, 10.165], [8.748, 3.639, 7.976], [8.982, 10.395, 5.468], [8.848, 4.528, 14.501], [7.012, 5.996, 10.239], [1.889, 9.407, 7.037], [8.011, 6.479, 7.96], [9.758, 2.182, 9.884], [7.655, 0.779, 9.137], [2.137, 4.16, 9.354], [4.516, 2.015, 8.74], [1.467, 10.256, 16.469], [9.978, 0.842, 7.684], [9.97, 1.032, 6.069], [5.452, 10.163, 7.785], [8.366, 7.775, 5.645], [2.442, 2.74, 10.088], [2.732, 6.909, 7.342], [0.6, 8.614, 11.764], [0.962, 0.732, 5.461], [3.206, 6.236, 12.752], [3.337, 0.363, 10.495], [3.255, 7.74, 13.314], [9.45, 2.54, 5.709], [2.49, 1.681, 7.199], [6.519, 7.899, 12.388], [7.912, 9.303, 5.986], [6.624, 9.309, 11.63], [6.545, 9.076, 10.013], [9.066, 6.73, 6.7], [6.109, 7.172, 13.823], [4.341, 6.862, 6.996], [4.889, 5.607, 6.092], [3.728, 10.275, 11.947], [9.337, 5.275, 6.018], [9.736, 3.678, 9.244], [7.704, 10.464, 12.009], [0.046, 7.358, 7.03], [2.195, 5.267, 10.54], [9.274, 4.729, 10.348], [7.828, 9.237, 7.62], [10.152, 9.828, 21.9], [1.77, 7.684, 18.262], [1.17, 2.436, 16.211], [0.765, 1.078, 21.621], [7.484, 8.078, 22.991], [6.332, 2.828, 23.43], [4.893, 2.826, 21.911], [3.524, 9.82, 23.373], [9.914, 9.805, 19.783], [1.08, 6.328, 23.436], [9.997, 6.492, 15.896], [6.333, 6.331, 23.43], [9.581, 4.504, 17.772], [10.054, 1.062, 17.826], [7.485, 4.579, 22.996], [3.523, 6.323, 23.384], [4.8, 8.334, 17.889], [0.766, 4.576, 21.624], [10.15, 2.828, 21.903], [3.429, 8.23, 19.267], [3.487, 1.076, 21.425], [6.013, 4.576, 21.615], [3.524, 2.818, 23.389], [4.707, 2.803, 19.752], [10.151, 6.328, 21.899], [4.199, 3.812, 17.414], [1.081, 2.825, 23.44], [7.402, 2.774, 19.478], [7.126, 1.074, 17.668], [3.9, 3.271, 14.861], [9.882, 6.311, 19.669], [10.509, 0.763, 15.486], [10.77, 6.267, 17.78], [4.696, 9.906, 19.823], [0.689, 9.604, 18.096], [6.014, 8.074, 21.605], [4.896, 6.324, 21.91], [3.49, 8.064, 21.425], [8.772, 2.832, 23.368], [8.458, 8.136, 19.329], [7.276, 7.532, 14.862], [2.228, 9.987, 19.302], [2.233, 8.073, 23.01], [2.231, 4.573, 23.016], [8.74, 4.578, 21.411], [7.266, 6.5, 19.661], [5.948, 6.624, 17.984], [8.74, 1.082, 21.411], [7.481, 1.079, 22.994], [9.904, 2.831, 19.79], [3.518, 1.036, 19.356], [8.772, 9.829, 23.361], [3.379, 4.345, 19.126], [1.665, 4.846, 18.194], [8.499, 1.02, 19.231], [3.488, 4.566, 21.432], [1.082, 9.826, 23.438], [4.897, 9.824, 21.902], [7.435, 7.851, 17.428], [2.233, 1.074, 23.012], [4.451, 1.168, 17.579], [0.768, 8.079, 21.616], [8.303, 4.631, 19.364], [6.333, 9.828, 23.424], [8.772, 6.332, 23.363], [2.184, 2.529, 19.014], [8.743, 8.076, 21.409], [7.387, 9.786, 19.435], [6.517, 3.432, 15.851], [6.011, 1.078, 21.609], [10.954, 2.992, 18.026], [6.046, 2.74, 17.888], [5.016, 6.042, 16.33], [5.935, 9.994, 18.049], [3.145, 2.321, 16.424], [9.744, 5.937, 13.811], [4.031, 2.501, 13.191], [4.304, 6.24, 19.486], [3.309, 8.752, 12.044], [9.814, 8.124, 17.763], [5.867, 5.524, 13.849], [5.194, 4.612, 15.337], [7.956, 2.752, 12.426], [6.713, 1.596, 12.067], [3.284, 0.838, 13.111], [7.806, 3.067, 14.35], [0.748, 5.379, 12.909], [9.195, 9.738, 15.889], [8.856, 1.893, 15.032], [8.777, 8.032, 15.878], [6.69, 4.695, 18.098], [5.918, 2.065, 13.643], [0.432, 10.377, 13.772], [1.881, 8.149, 14.053]]}, "run_times": ["melt and quench of 2 cells with the learned potential PET-MAD, 64 runs (166 atoms): 2,293 to 5,733 s each on 4 vCPUs (AMD EPYC, Intel Xeon).", "r²SCAN relaxation, 127 runs (166 atoms): 90 to 1,188 s each on 16 vCPUs (AMD EPYC, Intel Xeon).", "HSE06 single point, 4 runs (166 atoms): 429 to 590 s each on 16 vCPUs (AMD EPYC)."]}